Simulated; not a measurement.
{"property": "core-level binding energies and their shifts (XPS)", "surface": "bare MgO(100)", "species": "MoO2Cl2 (dichlorodioxomolybdenum), adsorbed whole. Its Mo is bonded to 1 O of the surface; 2 of its O are each bonded to 1 Mg of the surface; 1 of its Cl is bonded to 1 Mg of the surface. Within the slab 1 Mg–O bond opened.", "structure_from": "r²SCAN+rVV10 in our DFT code relaxed it, after a search with a learned potential. It's the lowest structure found in which the adsorbate stays whole, and its reactions, which may lead lower, weren't searched for. In that functional it lies at -1.83 eV from the clean slab and the free adsorbate.", "series": ["Core levels after adsorption of compounds of Mo on bare MgO(100), changing the ligands", "Core levels after adsorption of MoO2Cl2 on bare oxides, changing the oxide"], "slab": "The slab was cut from the bulk crystal, with 3 planes, of which the lowest is held. Its back is bare and relaxed. Here its cell has 48 Mg, 50 O, Mo and 2 Cl in all, on 1.41 nm², which makes 0.71 of the added species per nm².", "definition": "A binding energy is the energy that takes one electron out of that atom's core shell, with the other electrons relaxed and the nuclei held, as in the main line of an X-ray photoelectron spectrum (XPS). It counts from the clean face's vacuum level, with the substrate's own lines held where they are on the clean face, as spectra are aligned in practice. A measured spectrum counts from the sample's Fermi level, and so lies several eV lower, so it's the distances between the lines here, the substrate's included, that compare with one. A shift is this line less the other, so that a positive one is a higher binding energy. Its initial-state part is the change in the depth of the shell's Kohn–Sham level without a hole, and its final-state part is the rest, which is negative where the hole is better screened. Satellites, multiplets and vibrations are left out.", "method": "Plane-wave PAW DFT in VASP 6.6.1, in r²SCAN, HSE06 and PBEsol, all on that one structure, with a cutoff of 450 eV, real-space projectors, Gaussian smearing of 0.05 eV, the Γ point, and the Coulomb kernel cut off across the vacuum. The PAW files are Mg_GW, O, Mo_sv and Cl_GW. Each energy is the difference of two self-consistent total energies, with and without the hole (ΔSCF). The hole is spherical and has no spin, and the rest of the core is frozen. The runs have no spin. The electron leaves the slab. Our own classical correction turns the thin slab, with a hole in every cell, into a thick solid with one hole. It treats the hole as a charge in a layered dielectric (after Komsa and Pasquarello, Phys. Rev. Lett. 110, 095505, 2013), whose permittivity is the slab's own answer to a field in r²SCAN. With a hole the bands' fillings are held, with few or no empty bands, so VASP's warnings of too few bands and of their order are expected. The energy is minimised until a step gains under 3 meV, or for at most 16 steps (twice, if those still gain over 30), in PBEsol from the ground state's orbitals, and then in each other functional from the last one's. That aims at the state which grows out of the ground state, though where the hole pulls an empty level down, electrons can drift into it. Charges are Bader's, from critic2, and count the hole's own. They're only a rough guide to a shift, since a hole makes its atom's basin swell, and the border between two atoms of one element moves easily. So a species' gain of Bader electrons overstates what the hole draws from the slab, most of all where its atom is bonded to the surface. A bond here is a distance within about 0.4 Å of the sum of two covalent radii.", "scale": "", "known_errors": "Our lab check was on OH, water and small molecules on oxides, half of them on TiO₂. r²SCAN missed 14 measured shifts between two lines of one element in one sample by 0.30 eV on average, or 11% of their mean size (HSE06 by 0.31 eV and PBEsol by 0.29 eV), and by 1.1 at most, and had the right sign in 14 of the 14 of 0.2 eV or more. It missed 4 distances between lines of unlike elements by 0.34 eV on average, or 0.16% (HSE06 by 0.26 eV and PBEsol by 0.53 eV), and by 0.5 at most. That met our own marks. It had no case like this one, with such a species on this sort of substrate, so these values' errors may be larger. A transition metal's own line in a compound is less sure: r²SCAN missed 6 measured shifts of Ti, Cr, Fe and Co between gases by 0.45 eV on average, or 18% (HSE06 by 0.30 eV). The scale of Mo and Mg is set in a metallic crystal, and carries over to other materials less well. On such scales r²SCAN's binding energies of gases were off from measurements by -0.1 to +0.1 eV for Sn, -1.2 to -0.3 eV for Ti, -1.1 to -0.3 eV for Cr, +0.3 to +0.4 eV for Fe and +0.2 to +0.9 eV for Co (at most 0.3%), and no other element was tested. A distance between such a line and another element's has that error too, and shifts between like compounds should be surer. On the molecules by which we chose the PAW files, r²SCAN's shifts differed on average from those of all-electron PySCF, whose whole core relaxes, by 0.17 eV for Mo (3%; 4 molecules; 0.04 eV in the final-state part alone), 0.09 eV for Cl (3%; 7 molecules; 0.03 eV in the final-state part alone), 0.03 eV for O (2%; 8 molecules; 0.05 eV in the final-state part alone) and 0.29 eV for Mg (12%; 4 molecules; 0.07 eV in the final-state part alone). In tests on a few insulators and semiconductors, a line moved by 0.03 eV on average and 0.16 at most with the holes twice as far apart, at the same coverage (21 holes, in PBEsol); by 0.03 eV on average and 0.10 at most with a thicker slab (9 holes, in PBEsol); by 0.01 eV on average and 0.08 at most with a finer k-mesh (15 holes, in PBEsol); by 0.03 eV on average and 0.13 at most with a cutoff of 600 eV and exact projectors (9 holes, in r²SCAN). Between our thin slabs of one compound, the distance of the substrate's own lines from each other varies by up to about 0.4 eV (0.7 in SrTiO₃). No shift of a surface species from a free molecule was checked against measurements, and such a one also has the error of the face's vacuum level. The lines are for this coverage, and include the field of the species in the other cells. In three PBEsol tests outside metals, a quarter of the coverage moved a line by 0.14 to 0.37 eV, or 14 to 27% of the species' change to the vacuum level. A line also depends on its structure: bonds 0.02 Å shorter moved one molecule's Hf 4f by 0.22 eV.", "substrate": {"about": "Its own lines are of a hole on one atom near the clean slab's middle, which is only 2 Å under its outermost atoms, moved by their initial-state shifts to the mean of that element's atoms there.", "binding_energy_eV": {"Mg 2p3/2": {"r²SCAN": 53.14, "HSE06": 53.14, "PBEsol": 53.01}, "O 1s": {"r²SCAN": 533.87, "HSE06": 533.69, "PBEsol": 534.04}}, "electronic_permittivity_in_the_slab's_middle_in_r²SCAN": 3.2, "change_of_the_vacuum_level_from_the_clean_face's_in_r²SCAN_eV": 1.1}, "lines": [{"line": "Mo 3d5/2", "atom": "Mo1", "which_is": "Mo in MoO2Cl2, bonded to 2 O and 2 Cl, and to O of the surface", "atoms_like_it_with_itself": 1, "bond_lengths_ang": {"O": [1.71, 1.72], "Cl": [2.31, 2.45], "surface O": [1.97]}, "height_over_the_clean_face's_outermost_heavy_atom_ang": 2.4, "doubt": "Its energy was slow to settle, probably as electrons drifted into a level that the hole pulls down. So every functional's value may include some or all of that transfer, and a measured line may be split, or lie higher. The functionals differ by over 1 eV, which is far more than usual.", "binding_energy_eV": {"r²SCAN": 236.75, "HSE06": 237.64, "PBEsol": 236.29}, "shifts": [{"from": "free MoO2Cl2's Mo bonded to 2 O and 2 Cl", "eV": {"r²SCAN": -2.87, "HSE06": -2.63, "PBEsol": -2.85}, "initial-state_part_in_r²SCAN_eV": -0.93, "final-state_part_in_r²SCAN_eV": -1.94}], "in_r²SCAN": {"bader_charge_without_and_with_the_hole_e": [2.54, 2.17], "species'_gain_of_bader_electrons_with_the_hole": 0.58, "correction_for_the_hole's_images_already_included_eV": 2.1}}, {"line": "Cl 2p3/2", "atom": "Cl2", "which_is": "Cl in MoO2Cl2, bonded to Mo, and to Mg of the surface", "atoms_like_it_with_itself": 1, "bond_lengths_ang": {"Mo": [2.45], "surface Mg": [2.56]}, "height_over_the_clean_face's_outermost_heavy_atom_ang": 2.6, "binding_energy_eV": {"r²SCAN": 203.23, "HSE06": 203.26, "PBEsol": 203.25}, "shifts": [{"from": "free MoO2Cl2's Cl bonded to Mo", "eV": {"r²SCAN": -3.32, "HSE06": -3.33, "PBEsol": -3.31}, "initial-state_part_in_r²SCAN_eV": -2.29, "final-state_part_in_r²SCAN_eV": -1.03}], "in_r²SCAN": {"bader_charge_without_and_with_the_hole_e": [-0.66, 0.02], "species'_gain_of_bader_electrons_with_the_hole": 0.18, "correction_for_the_hole's_images_already_included_eV": 2.23}}, {"line": "O 1s", "atom": "O3", "which_is": "O in MoO2Cl2, bonded to Mo, and to Mg of the surface", "atoms_like_it_with_itself": 1, "bond_lengths_ang": {"Mo": [1.72], "surface Mg": [2.13]}, "height_over_the_clean_face's_outermost_heavy_atom_ang": 2.2, "doubt": "Its energy was slow to settle, probably as electrons drifted into a level that the hole pulls down. So every functional's value may include some or all of that transfer, and a measured line may be split, or lie higher. ", "binding_energy_eV": {"r²SCAN": 535.3, "HSE06": 535.37, "PBEsol": 535.36}, "shifts": [{"from": "the substrate's own line", "eV": {"r²SCAN": 1.43, "HSE06": 1.68, "PBEsol": 1.32}, "initial-state_part_in_r²SCAN_eV": 2.45, "final-state_part_in_r²SCAN_eV": -1.02}, {"from": "free MoO2Cl2's O bonded to Mo", "eV": {"r²SCAN": -3.09, "HSE06": -3.07, "PBEsol": -3.1}, "initial-state_part_in_r²SCAN_eV": -1.75, "final-state_part_in_r²SCAN_eV": -1.34}], "in_r²SCAN": {"bader_charge_without_and_with_the_hole_e": [-0.93, -0.63], "species'_gain_of_bader_electrons_with_the_hole": 0.32, "correction_for_the_hole's_images_already_included_eV": 2.19}}, {"line": "O 1s", "atom": "O4", "which_is": "O in MoO2Cl2, bonded to Mo, and to Mg of the surface", "atoms_like_it_with_itself": 1, "bond_lengths_ang": {"Mo": [1.71], "surface Mg": [2.18]}, "height_over_the_clean_face's_outermost_heavy_atom_ang": 2.2, "doubt": "Its energy was slow to settle, probably as electrons drifted into a level that the hole pulls down. So every functional's value may include some or all of that transfer, and a measured line may be split, or lie higher. ", "binding_energy_eV": {"r²SCAN": 535.78, "HSE06": 535.85, "PBEsol": 535.83}, "shifts": [{"from": "the substrate's own line", "eV": {"r²SCAN": 1.91, "HSE06": 2.16, "PBEsol": 1.79}, "initial-state_part_in_r²SCAN_eV": 2.87, "final-state_part_in_r²SCAN_eV": -0.96}, {"from": "free MoO2Cl2's O bonded to Mo", "eV": {"r²SCAN": -2.61, "HSE06": -2.59, "PBEsol": -2.63}, "initial-state_part_in_r²SCAN_eV": -1.32, "final-state_part_in_r²SCAN_eV": -1.29}], "in_r²SCAN": {"bader_charge_without_and_with_the_hole_e": [-0.89, -0.59], "species'_gain_of_bader_electrons_with_the_hole": 0.31, "correction_for_the_hole's_images_already_included_eV": 2.19}}, {"line": "Cl 2p3/2", "atom": "Cl5", "which_is": "Cl in MoO2Cl2, bonded to Mo", "atoms_like_it_with_itself": 1, "bond_lengths_ang": {"Mo": [2.31]}, "height_over_the_clean_face's_outermost_heavy_atom_ang": 4.7, "doubt": "Its energy was slow to settle, probably as electrons drifted into a level that the hole pulls down. So every functional's value may include some or all of that transfer, and a measured line may be split, or lie higher. ", "binding_energy_eV": {"r²SCAN": 203.18, "HSE06": 203.27, "PBEsol": 203.21}, "shifts": [{"from": "free MoO2Cl2's Cl bonded to Mo", "eV": {"r²SCAN": -3.37, "HSE06": -3.32, "PBEsol": -3.36}, "initial-state_part_in_r²SCAN_eV": -2.17, "final-state_part_in_r²SCAN_eV": -1.2}], "in_r²SCAN": {"bader_charge_without_and_with_the_hole_e": [-0.51, 0.11], "species'_gain_of_bader_electrons_with_the_hole": 0.31, "correction_for_the_hole's_images_already_included_eV": 2.36}}, {"line": "Mg 2p3/2", "atom": "Mg6", "which_is": "surface Mg bonded to 5 O, and to O of the species", "atoms_like_it_with_itself": 2, "bond_lengths_ang": {"O": [2.0, 2.1, 2.11, 2.16, 2.34], "species O": [2.13]}, "height_over_the_clean_face's_outermost_heavy_atom_ang": 0.1, "binding_energy_eV": {"r²SCAN": 53.84, "HSE06": 53.9, "PBEsol": 53.69}, "shifts": [{"from": "the substrate's own line", "eV": {"r²SCAN": 0.7, "HSE06": 0.75, "PBEsol": 0.68}, "initial-state_part_in_r²SCAN_eV": 0.57, "final-state_part_in_r²SCAN_eV": 0.13}], "in_r²SCAN": {"bader_charge_without_and_with_the_hole_e": [1.68, 2.29], "correction_for_the_hole's_images_already_included_eV": 2.0}}, {"line": "O 1s", "atom": "O7", "which_is": "surface O bonded to 4 Mg, and to Mo of the species", "atoms_like_it_with_itself": 1, "bond_lengths_ang": {"Mg": [2.19, 2.2, 2.34, 2.37], "species Mo": [1.97]}, "height_over_the_clean_face's_outermost_heavy_atom_ang": 0.5, "binding_energy_eV": {"r²SCAN": 535.18, "HSE06": 535.11, "PBEsol": 535.28}, "shifts": [{"from": "the substrate's own line", "eV": {"r²SCAN": 1.31, "HSE06": 1.41, "PBEsol": 1.24}, "initial-state_part_in_r²SCAN_eV": 2.05, "final-state_part_in_r²SCAN_eV": -0.74}], "in_r²SCAN": {"bader_charge_without_and_with_the_hole_e": [-1.4, -0.87], "correction_for_the_hole's_images_already_included_eV": 2.11}}, {"line": "Mg 2p3/2", "atom": "Mg8", "which_is": "surface Mg bonded to 5 O, and to Cl of the species", "atoms_like_it_with_itself": 1, "bond_lengths_ang": {"O": [2.02, 2.12, 2.12, 2.18, 2.19], "species Cl": [2.56]}, "height_over_the_clean_face's_outermost_heavy_atom_ang": 0.1, "binding_energy_eV": {"r²SCAN": 53.83, "HSE06": 53.89, "PBEsol": 53.66}, "shifts": [{"from": "the substrate's own line", "eV": {"r²SCAN": 0.69, "HSE06": 0.74, "PBEsol": 0.65}, "initial-state_part_in_r²SCAN_eV": 0.57, "final-state_part_in_r²SCAN_eV": 0.12}], "in_r²SCAN": {"bader_charge_without_and_with_the_hole_e": [1.68, 2.27], "correction_for_the_hole's_images_already_included_eV": 2.0}}], "agreement_of_the_functionals": {"shifts_whose_sign_they_agree_on": 10, "shifts_whose_sign_they_disagree_on": 0, "their_mean_span": "0.14 eV, or 7% of the shifts' mean size"}, "clean_face's_top_atoms'_binding_energies_in_r²SCAN_eV": ["O bonded to 5 Mg, 0.0 Å deep: 533.71", "Mg bonded to 5 O, 0.0 Å deep: 53.87"], "structure": {"about": "In Å, with z along the outward normal. The atoms with lines are numbered, and the rest of the species and the slab's nearest atoms follow.", "cell_ang": [[11.866, 0.0, 0.0], [0.0, 11.866, 0.0], [0.0, 0.0, 19.0]], "atoms": ["Mo1 0.00 0.00 0.00", "Cl2 -1.05 2.20 0.23", "O3 1.49 -0.85 -0.19", "O4 -1.28 -1.11 -0.18", "Cl5 0.26 0.24 2.28", "Mg6 1.68 -1.10 -2.30", "O7 0.09 0.56 -1.88", "Mg8 -1.46 2.05 -2.29", "O 3.09 -2.52 -2.41", "O -2.90 3.46 -2.41", "O 3.04 0.49 -2.41", "O 0.09 -2.49 -2.42", "O 0.11 3.46 -2.44", "O -2.88 0.47 -2.40", "O 1.55 -0.98 -4.46", "O -1.37 1.93 -4.46", "Mg -1.52 -1.13 -2.34", "Mg 1.63 2.04 -2.41", "Mg 0.08 0.47 -4.59", "Mg 4.55 -1.02 -2.42", "Mg -1.39 4.93 -2.43", "Mg 1.57 -3.99 -2.43", "Mg -4.37 1.95 -2.42", "Mg 3.06 -2.50 -4.51", "Mg -2.88 3.44 -4.50", "Mg 3.05 0.47 -4.49", "Mg 0.08 3.44 -4.50", "Mg 0.09 -2.49 -4.48", "Mg -2.87 0.47 -4.48", "O -2.92 -2.54 -2.43", "O 1.55 1.93 -4.48", "O -1.38 -0.99 -4.46"]}, "run_times": ["the ground state of a slab in VASP, in PBEsol and then r²SCAN and then HSE06, with its answer to a field (101 atoms): 553 s on 16 vCPUs (AMD EPYC).", "a core hole of a slab in VASP, in PBEsol and then r²SCAN and then HSE06, 8 runs (101 atoms): 288 to 864 s each on 16 vCPUs (AMD EPYC, Intel Xeon)."]}